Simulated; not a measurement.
{"formula": "BaSm2CuO5", "space_group": "Pnma", "property": "the electronic and static permittivities, Born charges and optical vibrations at Γ", "method": {"name": "the dielectric response, starting from the crystal as relaxed in HSEsol", "program": "Our DFT code and perhaps", "as_run": ["Our DFT code calculated the response to a field and the vibrations at Γ by perturbation theory in HSEsol, for the relaxed crystal, in its magnetic order. The force constants come from a coarser k-mesh than usual, on which soft polar vibrations come out too soft."], "in_general": "Perturbation theory gives the electronic permittivity and, except in most magnets, the Born charges. Where it can't take the ground state's functional, another stands in. Harmonic vibrations give the ions' part. Against measurements, r²SCAN's electronic permittivity was typically 5% off (HSE06's 2%), at worst 31% high or 66% low, and the top frequency 3%. Across 120 crystals, r²SCAN's static permittivity was typically 4% off below 20, and 21% above. Our DFT code gives the electrons' response and force constants. A repeat uses VASP. Our own scripts take slopes where runs give only forces or Berry phases, impose symmetry and sum rules, find the modes, and apply Gonze and Lee's formulas.", "caveats": ["Our PAW files hold the 4f electrons of Sm in the core, as those of a trivalent ion, so its 4f moments and levels are left out unless a method treats that shell by name."]}, "caution": "Some of these results are doubtful; see the notes after them.", "structure": {"cell": {"a": 12.248, "b": 5.696, "c": 7.216}, "sites": [["Ba", "4c", 0.0935, 0.25, 0.0687], ["Sm", "4c", 0.2113, 0.25, 0.6136], ["Sm", "4c", 0.4256, 0.25, 0.895], ["Cu", "4c", 0.3398, 0.25, 0.2851], ["O", "4c", 0.4021, 0.25, 0.5739], ["O", "8d", 0.0674, 0.5115, 0.6683], ["O", "8d", 0.2275, 0.0083, 0.3495]], "relaxed_in": "HSEsol", "starting_structure": "a measured one from the Crystallography Open Database"}, "values": {"electronic_permittivity": null, "static_permittivity": null, "refractive_index": null, "birefringence": null, "lowest_optical_vibration_at_Γ_in_cm⁻¹": null, "highest_vibration_at_Γ_without_the_longitudinal_shift_in_cm⁻¹": null, "highest_vibration_at_Γ_with_the_longitudinal_shift_in_cm⁻¹": null}, "notes_on_the_results": {"notes": ["Our DFT code calculated the response to a field and the vibrations at Γ by perturbation theory in HSEsol, for the relaxed crystal, in its magnetic order. The force constants come from a coarser k-mesh than usual, on which soft polar vibrations come out too soft.", "This tool's values are printed only as calculated, and are too unsure to count as results. The response to a field didn't converge with the k-points of our usual mesh, and a run on a finer one gave no result.", "Electronic permittivity ε∞, with the ions held: 4.50 along a, 4.39 along b and 4.21 along c, with a mean of 4.36. Well below the gap and above the vibrations, the mean gives a refractive index of 2.089, and the birefringence is 0.070.", "Born charges in e, as means over directions, with their range over an element's sites: Ba +2.79, Sm +3.79 to +4.03, Cu +1.76, O −2.63 to −2.41.", "Static permittivity, with the ions free and the cell held: 16.9 along a, 19.8 along b and 19.6 along c, with a mean of 18.7. Of the 14.4 that the ions add to the mean, 1.85 comes from the vibration at 81 cm⁻¹ (kinetic energy 61% Ba and 25% O), 1.74 from that at 84 cm⁻¹ (78% Ba and 12% Sm) and 1.38 from that at 207 cm⁻¹ (50% O, 25% Sm and 24% Cu). The lowest vibration that adds 0.1 or more is at 69 cm⁻¹ (86% Ba and 13% Sm), and adds 0.12. The polar vibrations' mean frequency, weighted by what each adds and taken over inverse squares, is 133 cm⁻¹.", "Optical vibrations at Γ, without the longitudinal shift, run from 58 to 620 cm⁻¹, and number 105. The lowest one's kinetic energy is 73% Ba and 21% Sm, and the highest one's 100% O. With the field that a long polar wave brings, the highest frequency in any direction is 624 cm⁻¹."], "on_the_method": {"caveats": ["This tool's values are printed only as calculated, and are too unsure to count as results."]}}, "run_times": {"this_calculation": ["Our DFT code, HSEsol DFPT Γ-point phonons with their ground state (36 atoms, 8 k-points, spin-polarised): 4.8 h on 32 vCPUs (Intel Xeon).", "Our DFT code, HSEsol single point (36 atoms, 12 k-points, spin-polarised): 7.6 min on 16 vCPUs (AMD EPYC).", "Our DFT code, HSEsol DFPT permittivity and Born charges with their ground state (36 atoms, 12 k-points, spin-polarised): 40 min on 32 vCPUs (AMD EPYC).", "Our DFT code, HSEsol DFPT permittivity and Born charges with their ground state, unfinished (36 atoms, 40 k-points, spin-polarised): 10 h on 32 vCPUs (AMD EPYC).", "Together these used 498 vCPU-hours."]}}